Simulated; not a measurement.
{"formula": "Sr2Au6Si", "space_group": "Fm-3m", "property": "Mössbauer parameters", "of": {"nucleus": "197Au"}, "method": {"name": "r²SCAN", "program": "dft", "known_error": "Those of linear gold(I) were 11 to 38% too small, and those of square-planar gold(III) up to 1.9 mm/s off, most of all where the measured one is near zero."}, "notes": ["Spin–orbit coupling is left out, which can move the gradients at and beside Au. In our tests it moved some heavy elements' by next to nothing, and Bi's in Bi₂Se₃ by over half.", "The line was fitted to shifts from −1.47 to +2.45 mm/s, so one outside that range may be further off."], "structure": {"cell": {"a": 9.204}, "sites": [["Sr", "8c", 0.25, 0.25, 0.25], ["Au", "24e", 0.2725, 0, 0], ["Si", "4a", 0, 0, 0]], "relaxed_in": "r²SCAN", "starting_structure": "a calculated one from the Alexandria database"}, "values": {"sites": {"Au": {"isomer_shift_mm_per_s": null, "quadrupole_splitting_mm_per_s": -1.88, "Vzz_1e21_V_per_m2": -17.7, "asymmetry": 0, "Vzz_axis": "along ⟨100⟩ (towards a neighbouring Si)"}}}, "ground_state": {"method": "r²SCAN", "program": "dft", "energy_above_hull_meV_per_atom": 67, "magnetic_order": "none"}, "notes_on_the_results": {"notes": ["The parameters are for atoms at rest. Velocities are for the γ ray of 77.3 keV. The splitting has the sign of eQVzz, for the ground level's tabulated quadrupole moment Q of +547 mb (Stone, IAEA, INDC(NDS)-0833, 2021).", "At Au the isomer shift comes out as +4.87 mm/s.", "By Löwdin's projections in the DFT code, Au's d orbitals hold 9.69 electrons, and dxy + dx²−y² − (dxz + dyz)/2 − dz² is +0.07, with z along the axis of Vzz. These counts move charge from anions to cations, so they compare only between sites with like neighbours, and to about 0.03 electron. A positive imbalance makes Vzz more positive, but uneven p orbitals, which aren't counted, often outweigh it.", "The isomer shift is against a source in Pt, from the density at the nucleus by a straight line that is fitted to the measured shifts of 12 sites. It misses those by nearly a fifth of their range, so the shift isn't given as a value."]}, "run_times": {"this_property": ["r²SCAN single point with electric field gradients (9 atoms, 13×13×13 k-mesh): 62 s on 4 vCPUs (Intel Xeon).", "r²SCAN single point with electric field gradients on a coarser k-mesh as a check (9 atoms, 1,024 k-points): 43 s on 4 vCPUs (Intel Xeon).", "r²SCAN single point (9 atoms, 8×8×8 k-mesh): 10 s on 4 vCPUs (AMD EPYC).", "Together these used 7.7 vCPU-minutes."]}}